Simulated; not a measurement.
{"formula": "Cu2InGaTe2Se2", "space_group": "C2", "property": "Raman spectrum", "method": {"name": "harmonic modes at Γ, from force constants by displacements in r²SCAN+rVV10, and Born charges and Raman tensors by perturbation theory in r²SCAN, with Placzek's formula for a powder's areas at 532 nm and 300 K, off resonance", "program": "The DFT code, with our own scripts for the modes, their symmetries and their areas", "known_error": "In our tests on 40 insulators, half of 110 measured Raman lines were met within 1.4%, and nine in ten within 7%."}, "notes": ["Strongest means of largest area. Widths aren't calculated, and a narrow line may stand taller.", "Only a few kinds of bond are examined in naming a mode's motion, so it may also stretch others.", "Copper's filled 3d levels lie too high in r²SCAN, which often makes the gap far too narrow, so the electrons' response may be several times too large.", "Stability away from Γ wasn't calculated.", "The values leave out spin–orbit coupling.", "The remaining notes are on the crystal's structure and ground state.", "r²SCAN+rVV10 puts Cu's and Ag's filled d levels too high, so such a compound's gap is typically 0.6 to 1.1 eV too narrow, and can close.", "With spin–orbit coupling a gap in r²SCAN+rVV10 is usually too narrow, so it needn't be nearer the real one than the gap without."], "caution": "Some of these results are doubtful; see the notes after them.", "values": {"lines_allowed_by_symmetry": 21, "strongest_line_cm-1": null, "strongest_line_percent_of_area": null, "strongest_line_efficiency_1e-9_per_cm_per_sr": null, "total_efficiency_1e-9_per_cm_per_sr": null, "lines": [{"frequency_cm-1": 54, "symmetry": "B", "area_percent_of_strongest": null, "kinetic_energy_and_motion": "Cu 39%, Se 24%, Te 17%"}, {"frequency_cm-1": 55, "symmetry": "B", "area_percent_of_strongest": null, "kinetic_energy_and_motion": "Cu 33%, Te 30%, In 20%"}, {"frequency_cm-1": 69, "symmetry": "A", "area_percent_of_strongest": null, "kinetic_energy_and_motion": "Cu 29%, Te 28%, In 28%"}, {"frequency_cm-1": 72, "symmetry": "B", "area_percent_of_strongest": null, "kinetic_energy_and_motion": "Te 49%, Cu 19%, In 16%"}, {"frequency_cm-1": 77, "symmetry": "B", "area_percent_of_strongest": null, "kinetic_energy_and_motion": "Se 34%, Cu 27%, Ga 19%"}, {"frequency_cm-1": 80, "symmetry": "A", "area_percent_of_strongest": null, "kinetic_energy_and_motion": "Cu 34%, Te 32%, Ga 17%"}, {"frequency_cm-1": 140, "symmetry": "B", "area_percent_of_strongest": null, "kinetic_energy_and_motion": "Cu 72%; stretches Cu–Se"}, {"frequency_cm-1": 144, "symmetry": "B", "area_percent_of_strongest": null, "kinetic_energy_and_motion": "Cu 80%"}, {"frequency_cm-1": 151, "symmetry": "A", "area_percent_of_strongest": null, "kinetic_energy_and_motion": "Te 50%, Cu 26%, Se 22%"}, {"frequency_cm-1": 155, "symmetry": "A", "area_percent_of_strongest": null, "kinetic_energy_and_motion": "Te 57%, Se 36%"}, {"frequency_cm-1": 159, "symmetry": "A", "area_percent_of_strongest": null, "kinetic_energy_and_motion": "Cu 34%, Se 29%, Te 16%"}, {"frequency_cm-1": 164, "symmetry": "A", "area_percent_of_strongest": null, "kinetic_energy_and_motion": "Te 48%, Se 28%, Cu 16%"}, {"frequency_cm-1": 170, "symmetry": "B", "area_percent_of_strongest": null, "kinetic_energy_and_motion": "Cu 53%, Te 44%"}, {"frequency_cm-1": 181, "symmetry": "A", "area_percent_of_strongest": null, "kinetic_energy_and_motion": "Se 57%, Cu 29%; stretches Cu–Se"}, {"frequency_cm-1": 181, "symmetry": "B", "area_percent_of_strongest": null, "kinetic_energy_and_motion": "In 33%, Te 31%, Se 20%"}, {"frequency_cm-1": 185, "symmetry": "B", "area_percent_of_strongest": null, "kinetic_energy_and_motion": "Se 39%, Cu 25%, Te 18%; stretches Cu–Se"}, {"frequency_cm-1": 199, "symmetry": "B", "area_percent_of_strongest": null, "kinetic_energy_and_motion": "Se 63%, In 34%"}, {"frequency_cm-1": 204, "symmetry": "A", "area_percent_of_strongest": null, "kinetic_energy_and_motion": "Se 57%, In 18%"}, {"frequency_cm-1": 214, "symmetry": "B", "area_percent_of_strongest": null, "kinetic_energy_and_motion": "Ga 65%, Te 20%"}, {"frequency_cm-1": 215, "symmetry": "A", "area_percent_of_strongest": null, "kinetic_energy_and_motion": "Ga 51%, Se 32%; stretches Ga–Se"}, {"frequency_cm-1": 216, "symmetry": "B", "area_percent_of_strongest": null, "kinetic_energy_and_motion": "Ga 56%, Se 34%; stretches Ga–Se"}], "optical_modes_by_where_symmetry_allows_them": {"Raman and infrared": "9A + 12B"}, "mean_electronic_permittivity": 11.29}, "structure": {"cell": {"a": 8.336, "b": 11.744, "c": 5.893, "beta": 134.89}, "sites": [["Cu", "2a", 0, 0, 0], ["Cu", "2b", 0, 0.2748, 0.5], ["In", "2a", 0, 0.5055, 0], ["Ga", "2b", 0, 0.769, 0.5], ["Te", "4c", 0.2236, 0.1433, 0.9858], ["Se", "4c", 0.2354, 0.8826, 0.4725]], "relaxed_in": "r²SCAN+rVV10", "starting_structure": "a calculated one from the Materials Project"}, "ground_state": {"method": "r²SCAN+rVV10", "program": "dft", "energy_above_hull_meV_per_atom": 34, "magnetic_order": "none"}, "notes_on_the_results": {"notes": ["In r²SCAN+rVV10 the least direct gap is only 0.35 eV, under our limit of 0.7 eV, below which a response of third order depends strongly on the gap, and may not be converged. So the lines' areas are unsettled, and nothing that rests on them counts as a value.", "By the unsettled areas, the line of largest area, at 159 cm⁻¹ and of symmetry A, has an efficiency of 25088 × 10⁻⁹ per cm and steradian, and 30% of the area of all the transverse lines. Together, they have 83096 × 10⁻⁹ per cm and steradian.", "In the vibration at 159 cm⁻¹, with the largest move of an atom taken as 0.1 Å, the first-order changes of length include +0.06 to +0.09 Å for Cu–Se (2.41 to 2.45 Å long, and changing most at 2.45), −0.08 to −0.01 Å for Cu–Te (2.55 to 2.56 Å long) and −0.06 Å for In–Te (2.77 Å long).", "For the three strongest lines by the unsettled areas, the sites with at least 15% of the kinetic energy are: Se (29%), Cu1 (25%), Te (16%) and In (15%) in the A line at 159 cm⁻¹; Te (57%) and Se (36%) in the A line at 155 cm⁻¹; Te (50%), Se (22%) and Cu2 (19%) in the A line at 151 cm⁻¹. An element's sites are numbered in the structure's order.", "With a least direct gap of only 0.35 eV in r²SCAN+rVV10, the Raman strengths are rough, and in our test a gap of 1.2 eV gave ZnO the wrong strongest line. They grow fast as a gap narrows, so any error in the gap shows in them, and a laser of 2.33 eV that is near the real gap, or above it, gives other strengths, by resonance.", "Polar modes are given at their transverse frequencies, with only the Raman area that is scattered within about 15 cm⁻¹ of those. Their longitudinal and oblique waves scatter at other frequencies, up to 227 cm⁻¹, and are left out of the lines, the total and the shares."]}, "run_times": {"this_property": ["r²SCAN+rVV10 finite-difference Γ-point phonons with their ground state (8 atoms, 200 k-points): 3.0 min on 16 vCPUs (AMD EPYC).", "r²SCAN DFPT permittivity and Born charges with their ground state (8 atoms, 200 k-points, further k-points of its own for the field's response): 14 s on one H100 GPU.", "r²SCAN DFPT Raman tensors and χ⁽²⁾ with their ground state (8 atoms, 4×4×4 k-mesh, 490-point k-mesh for the density and further k-points of its own for the field's response): 33 min on 16 vCPUs (AMD EPYC).", "Together these used 9.5 vCPU-hours and 14 s of an H100."]}}